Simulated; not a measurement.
{"molecule": "HfCl(NH2)3", "what": "How triamidochlorohafnium ionises, takes up an electron and breaks into ions, in the gas", "formula": "H6ClHfN3", "ligands": {"NH2": "amido"}, "about": "Each species is calculated as one molecule in vacuum, in its lowest form found. Molecules are chosen to fill series, and some have never been made.", "series": ["The ions of MCl(NH2)3, in the gas", "The ions of Hf(NH2)3X, in the gas", "The ions of HfClX3, in the gas", "The ions of HfCl₄₋ₙ(NH2)ₙ, in the gas", "The ions of HfCl(NH2)ₙ, in the gas", "Ions by the loss of Cl from MCl(NH2)3, in the gas", "Ions by the loss of X from Hf(NH2)3X, in the gas", "Ions by the loss of Cl from HfClX3, in the gas", "Ions by the loss of Cl from HfCl₄₋ₙ(NH2)ₙ, in the gas", "Ions by the loss of Cl from HfCl(NH2)ₙ, in the gas", "Ions by the loss of NH2 from MCl(NH2)3, in the gas", "Ions by the loss of NH2 from Hf(NH2)3X, in the gas", "Ions by the loss of X from HfClX3, in the gas", "Ions by the loss of NH2 from HfCl₄₋ₙ(NH2)ₙ, in the gas", "Ions by the loss of NH2 from HfCl(NH2)ₙ, in the gas"], "method": {"program": "PySCF 2.15.1, with density fitting. Our own code converges most of its orbitals, by direct minimisation, moves the atoms, and does some of its sums in a faster order.", "structures": "Relaxed in ωB97X-D3(BJ) and def2-TZVP (def2-SVP on C and H past 12 atoms), with core potentials beyond Kr, and with diffuse s and p functions for an anion. Differences of its forces gave the harmonic vibrations. Hirshfeld's charges and spins rest on spherical, spin-restricted Hartree–Fock atoms in their ground configurations, with fractional fillings.", "search": "A neutral's shapes, conformers and spins were searched with the learned potential OrbMol-v2, and then with DFT. Each ion was relaxed in its likely spins, first in def2-SVP, from the neutral's structure, from forms that the potential proposed and, with up to 8 atoms, from stretched and bent ones. It's the lowest form that any start reached, even if its bonds changed. Other isomers weren't searched for, and may lie lower.", "energies": "Differences of single points on those structures, with all electrons and scalar relativity (X2C), in x2c-TZVPPall with diffuse s, p and d functions (on H, x2c-TZVPall with a diffuse s). Each electronic state is the lowest found in ωB97X-D3(BJ), and the other methods start from it. Open shells are unrestricted, and so is a singlet where that was found to lower it. The main method is ωB97M-V, whose VV10 term is added after convergence, and B2GP-PLYP is a double hybrid. Each species has the spin that is lowest in ωB97M-V, unless all three other functionals put another lower. PBE0, and r²SCAN more so, tend to spread a hole or an extra electron too widely, which makes such ions too stable. An anion counts only if it holds its electron, in ωB97M-V and at its own structure, since the energy of one that doesn't depends on the basis.", "CCSD(T)": "On BHandHLYP's determinant of the same state, in x2c-QZVPPall with diffuse s to f functions (on H, x2c-TZVPPall with diffuse s and p). The empty orbitals are cut to the natural ones with fillings over about 10⁻⁴, and MP2 adds the rest. The valence is correlated, with the outer core of groups 1 to 12 and the filled d shell of groups 13 and 14. It isn't extrapolated to a complete basis.", "shared_terms": "Every method's value includes the same spin–orbit shift, from two-component X2C with Boettger's screening, in a split-valence basis, with 30% exact and 70% non-collinear Slater exchange, whose spin part is scaled where a transition metal's spin would otherwise change. In tests that scaling itself lowered a state by up to 0.14 eV (2% of an ionisation energy), and which states had it isn't recorded. The shift can also miss much of a degenerate level's lowering, which matters most in small radicals of heavy metals. Adiabatic values and thresholds are for 0 K, with the same unscaled zero-point energies. Vertical ones have none. An affinity is positive where the anion lies below the neutral.", "neutrals_whose_search_was_refined_in_PBE0-D3(BJ)_in_dft": ["HfCl(NH2)3", "Hf(NH2)3", "HfCl(NH2)2", "NH2"]}, "checks_against_measurements": ["On 24 measured vertical ionisation energies of transition metals' compounds (d⁰ and d¹⁰ halides and oxides, metallocenes and two carbonyls), ωB97M-V is off by a mean of 0.22 eV (2.3%), which passes the limit of 5% that was set beforehand, as do its trends. It had no case like this one, so this counts as unchecked.", "On 23 measured adiabatic ionisation energies of transition metals' compounds (small oxides, carbonyls, Cp compounds and three monofluorides), ωB97M-V is off by a mean of 0.22 eV (2.9%), which passes the limit of 5% that was set beforehand, as do its trends. It had no case like this one, so this counts as unchecked.", "On 36 measured adiabatic electron affinities of transition metals' compounds (mostly oxides and carbonyls, with only two halides), ωB97M-V is off by a mean of 0.20 eV (9.8%), which passes the limit of 12% that was set beforehand, as do its trends. It had no case like this one, so this counts as unchecked.", "On 14 measured vertical detachment energies (two thirds of them of metal halides' closed-shell anions), ωB97M-V is off by a mean of 0.13 eV (2.7%), but that is too few to judge. It gave no value for 1 more. Its mean signed error is -2.0%, and its largest is 0.22 eV. Its differences between related molecules are 17% off, and 5 of the 5 that are clearly not zero have the right sign. The other methods' mean errors are PBE0-D3(BJ) 11.1% on 14, r²SCAN-D4 15.0% on 14, B2GP-PLYP-D3(BJ) 5.4% on 14, CCSD(T) 1.2% on 14.", "On 16 measured thresholds of dissociative ionisation (of halomethanes, three hydrides and three carbonyls), ωB97M-V is off by a mean of 0.25 eV (2.1%), which passes the limit of 3% that was set beforehand, as do its trends. It had no case like this one, so this counts as unchecked.", "Vertical affinities and the other thresholds have no check of their own."], "check_of_the_search": "120 of these molecules, of up to 25 atoms, were drawn at random and calculated again from other starts, with twice the search. Of 63 main-group ones, 59 kept their ionisation energies and adiabatic affinity within 0.05 eV (about 0.5% of an ionisation energy), and in 1 a value changed by over 0.2 eV or only one search found the ion. Of 57 with a transition metal, 54 kept their ionisation energies and adiabatic affinity within 0.05 eV (about 0.5% of an ionisation energy), and in none a value changed by over 0.2 eV or only one search found the ion.", "check_in_a_second_code": "Psi4 1.11 repeated ωB97M-V's single points for 56 small molecules drawn at random, from its own first guess and with no search for the electronic state. Of 99 adiabatic ionisation energies and affinities, 88 agree within 0.02 eV (about 0.2% of an ionisation energy, or 1% of an affinity), and 9 differ by over 0.1 eV. In 8 of those Psi4's total energies are the higher, as they would be if it stopped in a higher state. The median difference is 0.3 meV. ", "ionisation": {"vertical_ionisation_energy": {"eV": {"ωB97M-V": 9.66, "PBE0-D3(BJ)": 9.15, "r²SCAN-D4": 8.85, "B2GP-PLYP-D3(BJ)": 9.46, "CCSD(T)": 9.7}, "agreement": "They agree on its sign, and span 0.85 eV (9% of ωB97M-V's).", "of_which_eV": {"spin–orbit": -0.01}}, "adiabatic_ionisation_energy": {"eV": {"ωB97M-V": 8.81, "PBE0-D3(BJ)": 8.51, "r²SCAN-D4": 8.38, "B2GP-PLYP-D3(BJ)": 8.74, "CCSD(T)": 8.83}, "agreement": "They agree on its sign, and span 0.45 eV (5% of ωB97M-V's).", "of_which_eV": {"zero-point": 0.01, "spin–orbit": 0.01}}, "the_ion's_relaxation_from_the_neutral's_structure_in_ωB97M-V_eV": -0.87, "the_orbital_that_is_emptied_in_ωB97M-V": {"percent_on": {"N 2p": 91, "Hf 5d": 6}, "rms_radius_Å": 2.1, "without_that_electron_it_is_a": "doublet"}}, "attachment": {"adiabatic_electron_affinity": {"eV": {"ωB97M-V": -0.37, "PBE0-D3(BJ)": -0.37, "r²SCAN-D4": -0.33, "B2GP-PLYP-D3(BJ)": -0.36, "CCSD(T)": -0.23}, "agreement": "They agree on its sign, and span 0.14 eV (38% of ωB97M-V's).", "of_which_eV": {"zero-point": 0.05, "spin–orbit": -0.04}}, "anion's_vertical_detachment_energy": {"eV": {"ωB97M-V": 0.99, "PBE0-D3(BJ)": 1.04, "r²SCAN-D4": 1.06, "B2GP-PLYP-D3(BJ)": 0.99, "CCSD(T)": 1.05}, "agreement": "They agree on its sign, and span 0.07 eV (7% of ωB97M-V's).", "of_which_eV": {"spin–orbit": 0.0}}, "the_extra_electron's_orbital_in_the_relaxed_anion_in_ωB97M-V": {"percent_on": {"Hf 5d": 45, "Hf 6s": 32, "N 2p": 6, "beyond the free atoms' filled and partly filled shells": 13}, "rms_radius_Å": 2.1, "without_that_electron_it_is_a": "singlet"}, "notes": ["At the neutral's structure, HfCl(NH2)3⁻ isn't bound in these calculations, so no vertical affinity is given.", "In ωB97M-V the anion lies above the neutral and a free electron, so it's at best metastable.", "With its dipole of 2.7 D in ωB97M-V, the neutral may hold an electron very weakly at its own structure, farther out than these bases reach."]}, "breaking": {"a_threshold_is": "The least energy that an electron has to bring, for two parts at rest in their lowest forms. An ion can appear later than that, since no barrier or rate of breaking is calculated, and attachment happens only at the molecule's resonances, which aren't calculated either. A negative threshold means that the step gives out energy. To break a bond into neutrals or an ion pair, an electron usually has to excite the molecule first, which can take several eV more than the energy given. Only the breaks that are listed were calculated, and another, such as one within a ligand or the loss of H2 or HX, may need less.", "breaks": [{"parts": [{"species": "Hf(NH2)3", "name": "triamidohafnium", "spins": {"Hf(NH2)3": "doublet", "Hf(NH2)3⁺": "singlet", "Hf(NH2)3⁻": "singlet"}, "in_ωB97M-V_eV": {"adiabatic ionisation energy": 5.76, "adiabatic electron affinity": 0.2}}, {"species": "Cl", "name": "chlorine atom", "spins": {"Cl": "doublet", "Cl⁺": "triplet", "Cl⁻": "singlet"}, "in_ωB97M-V_eV": {"adiabatic ionisation energy": 12.99, "adiabatic electron affinity": 3.59}}], "thresholds": [{"bond dissociation energy at 0 K": "HfCl(NH2)3 → Hf(NH2)3 + Cl", "eV": {"ωB97M-V": 5.55, "PBE0-D3(BJ)": 5.43, "r²SCAN-D4": 5.47, "B2GP-PLYP-D3(BJ)": 5.54, "CCSD(T)": 5.47}, "agreement": "They agree on its sign, and span 0.12 eV (2% of ωB97M-V's).", "of_which_eV": {"zero-point": -0.09, "spin–orbit": 0.0}}, {"dissociative ionisation": "e⁻ + HfCl(NH2)3 → Hf(NH2)3⁺ + Cl + 2 e⁻", "eV": {"ωB97M-V": 11.32, "PBE0-D3(BJ)": 11.22, "r²SCAN-D4": 11.3, "B2GP-PLYP-D3(BJ)": 11.32, "CCSD(T)": 11.33}, "agreement": "They agree on its sign, and span 0.11 eV (1% of ωB97M-V's).", "of_which_eV": {"zero-point": 0.0, "spin–orbit": -0.04}, "dissociation_energy_of_HfCl(NH2)3⁺_into_these_in_ωB97M-V_eV": 2.51}, {"dissociative ionisation": "e⁻ + HfCl(NH2)3 → Hf(NH2)3 + Cl⁺ + 2 e⁻", "eV": {"ωB97M-V": 18.54, "PBE0-D3(BJ)": 18.4, "r²SCAN-D4": 18.5, "B2GP-PLYP-D3(BJ)": 18.43, "CCSD(T)": 18.37}, "agreement": "They agree on its sign, and span 0.17 eV (1% of ωB97M-V's).", "of_which_eV": {"zero-point": -0.09, "spin–orbit": 0.02}, "dissociation_energy_of_HfCl(NH2)3⁺_into_these_in_ωB97M-V_eV": 9.73}, {"dissociative attachment": "e⁻ + HfCl(NH2)3 → Hf(NH2)3⁻ + Cl", "eV": {"ωB97M-V": 5.35, "PBE0-D3(BJ)": 5.27, "r²SCAN-D4": 5.39, "B2GP-PLYP-D3(BJ)": 5.23, "CCSD(T)": 5.05}, "agreement": "They agree on its sign, and span 0.34 eV (6% of ωB97M-V's).", "of_which_eV": {"zero-point": -0.15, "spin–orbit": -0.01}, "dissociation_energy_of_HfCl(NH2)3⁻_into_these_in_ωB97M-V_eV": 4.98}, {"dissociative attachment": "e⁻ + HfCl(NH2)3 → Hf(NH2)3 + Cl⁻", "eV": {"ωB97M-V": 1.97, "PBE0-D3(BJ)": 1.91, "r²SCAN-D4": 1.9, "B2GP-PLYP-D3(BJ)": 2.03, "CCSD(T)": 1.95}, "agreement": "They agree on its sign, and span 0.13 eV (7% of ωB97M-V's).", "of_which_eV": {"zero-point": -0.09, "spin–orbit": 0.04}, "dissociation_energy_of_HfCl(NH2)3⁻_into_these_in_ωB97M-V_eV": 1.6}, {"ion pair": "e⁻ + HfCl(NH2)3 → Hf(NH2)3⁺ + Cl⁻ + e⁻", "eV": {"ωB97M-V": 7.73, "PBE0-D3(BJ)": 7.7, "r²SCAN-D4": 7.73, "B2GP-PLYP-D3(BJ)": 7.81, "CCSD(T)": 7.8}, "agreement": "They agree on its sign, and span 0.11 eV (1% of ωB97M-V's).", "of_which_eV": {"zero-point": 0.0, "spin–orbit": 0.0}}]}, {"parts": [{"species": "HfCl(NH2)2", "name": "diamidochlorohafnium", "spins": {"HfCl(NH2)2": "doublet", "HfCl(NH2)2⁺": "singlet", "HfCl(NH2)2⁻": "singlet"}, "in_ωB97M-V_eV": {"adiabatic ionisation energy": 6.42, "adiabatic electron affinity": 0.55}}, {"species": "NH2", "name": "amino radical", "spins": {"NH2": "doublet", "NH2⁺": "triplet", "NH2⁻": "singlet"}, "in_ωB97M-V_eV": {"adiabatic ionisation energy": 11.11, "adiabatic electron affinity": 0.67}}], "thresholds": [{"bond dissociation energy at 0 K": "HfCl(NH2)3 → HfCl(NH2)2 + NH2", "eV": {"ωB97M-V": 4.66, "PBE0-D3(BJ)": 4.48, "r²SCAN-D4": 4.42, "B2GP-PLYP-D3(BJ)": 4.64, "CCSD(T)": 4.59}, "agreement": "They agree on its sign, and span 0.24 eV (5% of ωB97M-V's).", "of_which_eV": {"zero-point": -0.18, "spin–orbit": 0.05}}, {"dissociative ionisation": "e⁻ + HfCl(NH2)3 → HfCl(NH2)2⁺ + NH2 + 2 e⁻", "eV": {"ωB97M-V": 11.07, "PBE0-D3(BJ)": 10.91, "r²SCAN-D4": 10.89, "B2GP-PLYP-D3(BJ)": 11.06, "CCSD(T)": 11.07}, "agreement": "They agree on its sign, and span 0.18 eV (2% of ωB97M-V's).", "of_which_eV": {"zero-point": -0.12, "spin–orbit": 0.02}, "dissociation_energy_of_HfCl(NH2)3⁺_into_these_in_ωB97M-V_eV": 2.27}, {"dissociative ionisation": "e⁻ + HfCl(NH2)3 → HfCl(NH2)2 + NH2⁺ + 2 e⁻", "eV": {"ωB97M-V": 15.76, "PBE0-D3(BJ)": 15.58, "r²SCAN-D4": 15.5, "B2GP-PLYP-D3(BJ)": 15.72, "CCSD(T)": 15.72}, "agreement": "They agree on its sign, and span 0.26 eV (2% of ωB97M-V's).", "of_which_eV": {"zero-point": -0.24, "spin–orbit": 0.05}, "dissociation_energy_of_HfCl(NH2)3⁺_into_these_in_ωB97M-V_eV": 6.96}, {"dissociative attachment": "e⁻ + HfCl(NH2)3 → HfCl(NH2)2⁻ + NH2", "eV": {"ωB97M-V": 4.11, "PBE0-D3(BJ)": 4.01, "r²SCAN-D4": 4.03, "B2GP-PLYP-D3(BJ)": 4.0, "CCSD(T)": 3.85}, "agreement": "They agree on its sign, and span 0.26 eV (6% of ωB97M-V's).", "of_which_eV": {"zero-point": -0.24, "spin–orbit": 0.05}, "dissociation_energy_of_HfCl(NH2)3⁻_into_these_in_ωB97M-V_eV": 3.73}, {"dissociative attachment": "e⁻ + HfCl(NH2)3 → HfCl(NH2)2 + NH2⁻", "eV": {"ωB97M-V": 3.98, "PBE0-D3(BJ)": 3.94, "r²SCAN-D4": 3.89, "B2GP-PLYP-D3(BJ)": 3.99, "CCSD(T)": 3.87}, "agreement": "They agree on its sign, and span 0.12 eV (3% of ωB97M-V's).", "of_which_eV": {"zero-point": -0.19, "spin–orbit": 0.05}, "dissociation_energy_of_HfCl(NH2)3⁻_into_these_in_ωB97M-V_eV": 3.61}, {"ion pair": "e⁻ + HfCl(NH2)3 → HfCl(NH2)2⁺ + NH2⁻ + e⁻", "eV": {"ωB97M-V": 10.4, "PBE0-D3(BJ)": 10.37, "r²SCAN-D4": 10.35, "B2GP-PLYP-D3(BJ)": 10.41, "CCSD(T)": 10.35}, "agreement": "They agree on its sign, and span 0.06 eV (1% of ωB97M-V's).", "of_which_eV": {"zero-point": -0.13, "spin–orbit": 0.02}}]}], "notes": ["In ωB97M-V the lowest dissociative ionisation here is e⁻ + HfCl(NH2)3 → HfCl(NH2)2⁺ + NH2 + 2 e⁻, at 11.07 eV. It's the lowest in the other methods too.", "In ωB97M-V the lowest dissociative attachment here is e⁻ + HfCl(NH2)3 → Hf(NH2)3 + Cl⁻, at 1.97 eV. It's the lowest in the other methods too."]}, "structures": [{"species": "HfCl(NH2)3", "spin": "singlet", "in_ωB97X-D3(BJ)": {"parts": [{"part": "Hf", "count": 1, "Hirshfeld_charge_e": 0.75}, {"part": "Cl", "count": 1, "distances_Å": {"Hf–Cl": 2.384}, "Hirshfeld_charge_e": -0.26}, {"part": "NH2", "count": 3, "distances_Å": {"Hf–N": 2.031}, "Hirshfeld_charge_e": -0.16}], "angles_degrees": {"Cl–Hf–N": [112], "N–Hf–N": [107]}, "zero_point_energy_eV": 2.05, "atoms_Å": "Hf 0.000 0.000 0.000; Cl -1.579 1.752 0.345; N 0.453 -0.957 1.734; H 1.382 -1.126 2.092; H -0.224 -1.277 2.414; N -0.699 -1.404 -1.291; H -0.701 -2.402 -1.135; H -1.166 -1.208 -2.167; N 1.745 0.705 -0.766; H 2.230 1.532 -0.445; H 2.230 0.331 -1.569"}}, {"species": "HfCl(NH2)3⁺", "spin": "doublet", "⟨S²⟩_in_ωB97M-V": 0.78, "starts_relaxed": {"by the learned potential": 32, "by DFT": 2}, "in_ωB97X-D3(BJ)": {"parts": [{"part": "Hf", "count": 1, "Hirshfeld_charge_e": 0.91, "Hirshfeld_spin": -0.05}, {"part": "Cl", "count": 1, "distances_Å": {"Hf–Cl": 2.313}, "Hirshfeld_charge_e": -0.13, "Hirshfeld_spin": 0.0}, {"part": "NH2", "count": 2, "distances_Å": {"Hf–N": 2.097}, "Hirshfeld_charge_e": 0.15, "Hirshfeld_spin": 0.53}, {"part": "NH2", "count": 1, "distances_Å": {"Hf–N": 1.988}, "Hirshfeld_charge_e": -0.05, "Hirshfeld_spin": 0.01}], "angles_degrees": {"Cl–Hf–N": [114, 115, 119], "N–Hf–N": [79, 111, 112]}, "zero_point_energy_eV": 2.056, "atoms_Å": "Hf 0.000 0.000 0.000; Cl -1.575 1.694 0.000; N -0.028 -1.206 1.715; H -0.847 -1.361 2.300; H 0.714 -1.825 2.032; N -0.665 -1.807 -0.809; H -0.087 -2.581 -1.129; H -1.639 -2.103 -0.839; N 1.862 0.420 -0.556; H 2.637 -0.232 -0.618; H 2.205 1.334 -0.834"}}, {"species": "HfCl(NH2)3⁻", "spin": "doublet", "⟨S²⟩_in_ωB97M-V": 0.75, "starts_relaxed": {"by the learned potential": 32, "by DFT": 3}, "in_ωB97X-D3(BJ)": {"parts": [{"part": "Hf", "count": 1, "Hirshfeld_charge_e": 0.31, "Hirshfeld_spin": 0.87}, {"part": "Cl", "count": 1, "distances_Å": {"Hf–Cl": 2.519}, "Hirshfeld_charge_e": -0.41, "Hirshfeld_spin": 0.04}, {"part": "NH2", "count": 3, "distances_Å": {"Hf–N": 2.096}, "Hirshfeld_charge_e": -0.3, "Hirshfeld_spin": 0.04}], "angles_degrees": {"Cl–Hf–N": [91, 175], "N–Hf–N": [91, 137]}, "zero_point_energy_eV": 2.002, "atoms_Å": "Hf 0.000 0.000 0.000; Cl -1.224 1.807 -1.258; N 0.935 -1.443 1.199; H 1.748 -1.269 1.774; H 0.493 -2.296 1.516; N -1.157 -1.476 -0.948; H -0.920 -2.454 -1.042; H -1.885 -1.245 -1.612; N 1.834 0.968 -0.342; H 1.895 1.845 -0.842; H 2.750 0.546 -0.296"}}], "run_times": ["ωB97X-D3(BJ) relaxations of a neutral species, with its vibrations, and its single points in four functionals and with spin–orbit coupling, and its ions at that structure, its Hartree–Fock orbitals and its dipole in small fields, in PySCF (11 atoms): 586 s on 8 vCPUs (AMD EPYC).", "CCSD(T) in a quadruple-zeta basis, in PySCF, 17 runs (8 to 11 atoms): 97 to 2,296 s each on 16 vCPUs (AMD EPYC, Intel Xeon).", "search over the ions' shapes, conformers and spins, with the learned potential OrbMol-v2, 4 runs (3 to 11 atoms): 16 to 72 s each on 4 vCPUs (AMD EPYC).", "ωB97X-D3(BJ) relaxations of a cation, with its vibrations, and its single points in four functionals and with spin–orbit coupling, in PySCF (11 atoms): 1,037 s on 8 vCPUs (AMD EPYC).", "ωB97X-D3(BJ) relaxations of an anion, with its vibrations, and its single points in four functionals and with spin–orbit coupling, in PySCF (11 atoms): 1,120 s on 8 vCPUs (Intel Xeon).", "ωB97X-D3(BJ) relaxations of a neutral species, with its vibrations, and its single points in four functionals and with spin–orbit coupling, and its ions at that structure, its Hartree–Fock orbitals and its dipole in small fields, in PySCF, 4 runs (1 to 10 atoms): 20 to 1,112 s each on 4 vCPUs (AMD EPYC, Intel Xeon).", "ωB97X-D3(BJ) relaxations of a cation, with its vibrations, and its single points in four functionals and with spin–orbit coupling, in PySCF, 4 runs (1 to 10 atoms): 14 to 625 s each on 4 vCPUs (AMD EPYC, Intel Xeon).", "ωB97X-D3(BJ) relaxations of an anion, with its vibrations, and its single points in four functionals and with spin–orbit coupling, in PySCF, 4 runs (1 to 10 atoms): 13 to 1,073 s each on 4 vCPUs (AMD EPYC, Intel Xeon).", "CCSD(T) in a quadruple-zeta basis, in PySCF, 6 runs (1 to 3 atoms): 6 to 10 s each on 4 vCPUs (AMD EPYC)."]}